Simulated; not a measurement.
{"property": "migration barrier of a dopant or an impurity", "host": "LaAlO3", "host_structure": "rhombohedral", "guest": "F", "defect": "interstitial F", "charge": -1, "unpaired_electrons": 0, "choice_of_charge": "A rough first look in r²SCAN tried the charges +1 and −1. This one was taken as the lowest of those over part of the gap. It needn't be the stable one at a given Fermi level.", "definition": "The highest point of the lowest path that was found on which the guest can travel without end in at least one direction, counted from the defect's lowest form (a form is a relaxed local minimum), at a fixed charge and spin. As for diffusion in equilibrium, the path needn't pass through that form, though a guest that starts there has to get out of it first. The guest may take a host atom's site while that atom stays beside it (within 3.3 Å for the lowest form, unless the path has a lower one, and about 4.7 Å on the way, or 0.3 Å more in the larger cell). It leaves out the energy to form the defect, and any trapping at others.", "method": "Plane-wave PAW DFT in our DFT code, on the host's r²SCAN lattice, with the supercell fixed and all atoms free. Forms were relaxed from many starts and joined by climbing-image elastic bands, in r²SCAN at 420 eV, in 80 sites with one mean-value k-point. The search then went on from its low forms and hops in 270 sites with the Γ point. In all it took 71 relaxations and 79 bands in r²SCAN. r²SCAN's barrier is from single points on the deciding structures, at 520 eV with one mean-value k-point. HSE06's adds to each of those the change from r²SCAN to HSE06 in the 80-site cell, where both relaxed the forms and the bands. HSE06 had no search of its own. The barrier has no spin polarisation. Single points at 420 eV, with the searches' k-points, then tested the lowest form and the highest saddle against r²SCAN's triplet and, if that lay under 2.5 eV above, against a start with opposite spins. Warnings about magnetism can come from those. A charged cell has a uniform background, and no correction, which would nearly cancel in a barrier. There is no zero-point, thermal, spin–orbit or added dispersion term.", "known_errors": "Against measured barriers of interstitials, r²SCAN missed 13 in covalent semiconductors, mostly silicon, by 0.11 eV on average (at worst 0.75 too low); 5 of H, Li and He in TiO₂, SnO₂ and In₂O₃ by 0.42 eV on average (at worst 1.15 too low); and 10 loosely measured ones, most in nitrides, by 0.43 eV on average (at worst 1.15 too low). HSE06 did about as well. None was of a halogen or in HfO₂, ZrO₂ or Al₂O₃, and a measured barrier can include trapping or be along a harder direction. The search can miss a lower form or path. A second one, with other random starts and twice the effort, moved 3 of 97 barriers by over 0.1 eV. VASP, on the same structures, came within 0.02 eV of 18 r²SCAN barriers of closed-shell defects in hosts with a gap, on average, and 0.11 at worst.", "migration_barrier_eV": {"r2SCAN": 0.78, "HSE06": 0.74}, "r2SCAN_barrier_is_for_travel": "in all three dimensions, to within about 0.05 eV", "directions": {"about": "These are r²SCAN's as relaxed, and those by extent count from form A. Directions and planes are in the conventional cell, and stand for their equivalents, which together may span more dimensions than one path does. All but the lowest had a lighter search, and so are upper bounds.", "r2SCAN_barriers_by_extent_of_travel_eV": {"within the (0 0 1) plane": 0.75, "in all three dimensions": 0.78}}, "path": {"about": "Structures and energies here are r²SCAN's as relaxed, before the final single points, and energies count from form A. A letter stands for all of a form's copies by symmetry, and a hop may be taken either way. Up to five of the lowest forms are listed, with those on the path. Other atoms than those named may lie well off their sites.", "forms": {"A": {"r2SCAN_energy_eV": 0.0, "is": "F between the sites. Nearest to the guest are 1 Al at 1.93 Å, 2 O at 2.16 Å and 2 La at 2.25 Å."}, "B": {"r2SCAN_energy_eV": 0.0, "is": "F between the sites. Nearest to the guest are 1 Al at 1.96 Å, 2 O at 2.15 to 2.16 Å and 2 La at 2.24 Å."}}, "hops": [{"hop": 1, "between": ["B", "A"], "largest_moves": "F by 1.0 Å", "r2SCAN_energies_along_it_eV": [0.0, 0.1, 0.02, 0.04, 0.0]}, {"hop": 2, "between": ["B", "B"], "largest_moves": "F by 2.0 Å", "r2SCAN_energies_along_it_eV": [0.0, 0.04, 0.34, 0.63, 0.75, 0.48, 0.12, 0.0], "is_the_highest": true}, {"hop": 3, "between": ["B", "A"], "largest_moves": "F by 1.0 Å", "r2SCAN_energies_along_it_eV": [0.0, 0.06, 0.11, 0.16, 0.0]}], "a_sequence_of_hops_that_repeats": [1, 2, 1, 3, 2, 3], "at_the_highest_saddle": "Nearest to the guest are 1 Al at 1.79 Å, 1 O at 2.07 Å and 1 La at 2.19 Å."}, "r2SCAN_as_relaxed_by_sites_in_the_supercell_eV": {"80": 0.84, "270": 0.75, "80, for the larger cell's form and saddle": 0.82}, "structures": {"about": "The cells are the host's r²SCAN ones. The atoms are those within 4.5 Å of the guest, in Å from it, as r²SCAN relaxed them. The saddle needn't lie beside the lowest form.", "space_group": "R-3c (167)", "conventional_cell_ang": [[5.368, 0.0, 0.0], [-2.684, 4.649, 0.0], [0.0, 0.0, 13.11]], "supercell_ang": [[-8.052, -4.649, 13.11], [-8.052, 4.649, -13.11], [0.0, -9.297, -13.11]], "lowest_form": ["F 0.00 0.00 0.00", "Al 0.96 1.67 0.00", "O 1.39 0.33 -1.62", "O -0.42 1.37 1.62", "La 1.06 -1.57 1.20", "La -1.90 0.14 -1.20", "O -1.64 -1.47 1.22", "O -0.46 -2.15 -1.22", "O -0.46 2.42 -0.96", "O 2.33 0.82 0.96", "Al 1.02 -1.40 -2.24", "Al -1.73 0.18 2.24", "O 2.23 -2.16 -0.96", "O -2.98 0.86 0.96", "Al -1.69 -2.92 0.00", "O -0.47 -0.60 3.45", "O -0.29 -0.69 -3.45", "O 1.15 3.27 1.10", "O 2.25 2.63 -1.11", "La 3.65 0.13 -1.12", "La -1.71 3.23 1.12", "La 1.00 1.72 3.32", "La 0.99 1.73 -3.32", "O -0.26 -3.79 0.95", "O -3.16 -2.13 -0.96", "O 2.24 -0.61 3.24", "O -1.66 1.64 -3.25", "O 3.74 -1.49 1.18", "O -3.17 2.49 -1.19", "Al 3.64 0.13 2.18", "Al -1.71 3.22 -2.18", "O 2.47 -0.92 -3.43", "O -2.03 1.67 3.43", "O -2.99 -0.70 -3.25", "O 0.88 -2.94 3.25"], "highest_saddle": ["F 0.00 0.00 0.00", "Al -0.28 0.78 1.59", "O 0.23 -1.88 0.83", "La -0.34 0.69 -2.05", "O 1.07 1.87 0.68", "O -1.78 1.39 0.55", "La 2.32 -1.00 0.43", "O -1.52 -1.58 -1.70", "Al -0.24 -2.70 -0.67", "O 1.13 0.01 2.61", "O 2.19 0.59 -1.72", "O 1.14 -1.93 -1.77", "O -1.54 -0.31 2.54", "La -2.89 -0.97 0.42", "Al 2.39 2.18 -0.64", "O -0.51 2.16 2.74", "O -3.09 0.58 -1.74", "O 1.10 3.04 -1.78", "O -1.58 2.81 -1.82", "Al -2.97 2.16 -0.66", "O -1.76 -3.30 0.33", "La -0.33 -2.58 2.74", "La -0.31 3.75 0.42", "Al 2.39 -0.97 -2.83", "O 3.68 1.27 0.42", "O 1.11 -3.91 0.13", "O 0.97 -0.31 -3.97", "La 2.43 2.17 2.62", "Al -2.96 -0.98 -2.84", "O 2.26 -2.55 2.59", "O -1.72 -0.04 -3.98", "Al 2.38 -0.96 3.68"]}, "warnings_in_any_run_including_those_set_aside": {"cutoff_below_recommended": "The cutoff of 420 eV is below the recommended 500 eV.", "neb_end_point": "The last end point has a residual force of 0.0668 eV/Å, so the barrier from this end point is underestimated.", "lost_moment": "An atom or the cell lost its initial magnetic moment."}, "run_times": ["a first look at one charge, with several r²SCAN relaxations side by side, in our DFT code (81 atoms): 181 s on 16 vCPUs (AMD EPYC).", "a stretch of the search, which is many r²SCAN relaxations and elastic bands, in our DFT code, 3 runs (81 to 271 atoms): 2,454 to 6,084 s each on 16 vCPUs (AMD EPYC).", "r²SCAN single point, in our DFT code, 2 runs (81 atoms): 17 to 19 s each on 16 vCPUs (AMD EPYC).", "r²SCAN single point, at the higher cutoff and on the finer mesh, in our DFT code, 4 runs (271 atoms): 79 to 84 s each on 16 vCPUs (AMD EPYC).", "relaxations in r²SCAN and then in HSE06, in our DFT code (81 atoms): 60 s on 16 vCPUs (AMD EPYC).", "elastic bands in r²SCAN and then in HSE06, with their ends' relaxations, in our DFT code, 3 runs (81 atoms): 441 to 598 s each on 16 vCPUs (AMD EPYC).", "HSE06 single point, in our DFT code (81 atoms): 45 s on 16 vCPUs (AMD EPYC).", "r²SCAN single points that test a closed shell against spin-polarised states, in our DFT code, 3 runs (81 to 271 atoms): 34 to 209 s each on 16 vCPUs (AMD EPYC)."]}